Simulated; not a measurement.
{"formula": "Sr2ZnAsP", "space_group": "Cmc2_1", "property": "refractive index and optical absorption", "method": {"name": "r²SCAN+rVV10 by independent particles, moved to HSE06's gap, without excitons, local fields, phonons or spin–orbit coupling", "program": "dft", "known_error": "In our tests on 54 crystals with direct gaps over 1.2 eV, it missed the refractive index measured below the gap by 3% on average, while Abbe numbers were about a quarter too high, and absorption near the edge was often only half the measured."}, "notes": ["The onsets share the error of HSE06's gap. In our tests on 150 semiconductors to which it gave 1 to 4 eV, HSE06 missed the measured gap by 0.3 eV on average, and was up to about 1 eV too narrow in ionic ones."], "caution": "Some of these results are doubtful; see the notes after them.", "structure": {"cell": {"a": 4.272, "b": 16.475, "c": 7.34}, "sites": [["Sr", "4a", 0, 0.0316, 0], ["Sr", "4a", 0, 0.2026, 0.3164], ["Zn", "4a", 0, 0.4063, 0.1376], ["As", "4a", 0, 0.1667, 0.7267], ["P", "4a", 0, 0.4394, 0.7967]], "relaxed_in": "r²SCAN+rVV10", "starting_structure": "a calculated one from the Open Quantum Materials Database"}, "values": {"refractive_index_at_long_wavelengths": 2.91, "electronic_permittivity": 8.49, "refractive_index_at_589_nm": 3.39, "refractive_index_at_589_nm_by_polarisation": {"along a": 3.44, "along b": 3.38, "along c": 3.35}, "birefringence_at_long_wavelengths": 0.01, "birefringence_at_589_nm": 0.085, "abbe_number": null, "onset_of_direct_absorption_at_1_per_μm_eV": 1.67, "onset_above_band_gap_eV": 0.21, "onset_of_direct_absorption_at_10_per_μm_eV": 2.59, "direct_absorption_at_589_nm_per_μm": 4.4, "efficiency_of_an_ideal_solar_cell_0.5_μm_thick_by_direct_absorption_percent": 25.6}, "ground_state": {"method": "r²SCAN+rVV10", "program": "dft", "energy_above_hull_meV_per_atom": 9, "magnetic_order": "none"}, "notes_on_the_results": {"notes": ["Every transition is moved up by 0.36 eV, which makes the least direct gap 1.46 eV, as in HSE06. That is also its band gap.", "The transition across r²SCAN+rVV10's least direct gap, at Γ, is weak: its Kane energy 2|p|²/m is 0.61 eV, as a mean over polarisations (1.8 along a, 0.00 along b and 0.00 along c). The first transition at that point whose mean Kane energy is 1 eV or more lies 0.15 eV higher.", "Some polarisation reaches 1 per μm at 1.63 eV, and at 1.97 eV all of them do, a spread of 0.34 eV. By axis, it is first reached at 1.97 eV along a, 1.63 eV along b and 1.70 eV along c.", "Up to 8 eV, the mean ε₂, smoothed by 0.1 eV, has peaks of 13 at 3.4 eV and 13 at 4.3 eV.", "Light of 589 nm lies above the direct gap, so the index there is the real part of a complex one, which we haven't tested and which can change fast with the wavelength. The mean index rises by 0.3514 from 656 to 486 nm, for an Abbe number of 6.8, which doesn't count, since the crystal absorbs at or near those wavelengths.", "Sunlight (AM1.5G) offers 30.6 mA/cm² above the band gap of 1.46 eV, of which a film 500 nm thick on a mirror, with no reflection at its front, absorbs 24.1. With only the radiative loss of a perfect absorber with that gap, a film's efficiency would be 25.6%.", "The remaining notes are on the crystal's structure and ground state.", "Another structure of this formula, one from OQMD in space group Cmc2_1 too but with its atoms arranged differently, lies 9 meV per atom below the crystal.", "At its size, the gap in r²SCAN+rVV10 is typically 20 to 40% too narrow, by our tests, and can be under half the real one."]}, "run_times": {"this_property": ["HSE06 single point (10 atoms, 80 k-points): 23 s on 16 vCPUs (AMD EPYC).", "r²SCAN+rVV10 single point with independent-particle optics (10 atoms, 80 k-points, 120 bands, k·p interpolation between the k-points): 62 s on 4 vCPUs (AMD EPYC).", "r²SCAN+rVV10 single point with independent-particle optics (10 atoms, 80 k-points, 1 k-point for the optics, 36 empty bands): 40 s on 4 vCPUs (AMD EPYC).", "Together these used 13 vCPU-minutes."]}}